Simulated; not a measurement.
{"fragment": "SiBr(CH3)3", "formula": "SiC3H9Br", "face": "W(110)", "about": "Part of a network of reactions for the thermal atomic layer deposition of W on itself. The slab was cut from the crystal at rev-vdW-DF2's lattice (a = 3.172 Å), and is 6.7 Å thick, with its lowest 50% of atoms held. In rev-vdW-DF2's tests of this slab with Cl, CO and an adatom, a finer k-mesh than the energies' moved an energy of adsorption by up to 0.04 eV (2.1%), a wider cell (where the site was the same) by 0.010 eV (0.5%), and more held layers by 0.02 eV (0.8%), where the percentages are of those energies' mean size.", "method": "Plane-wave PAW DFT. rev-vdW-DF2 made the structures and vibrations, from starts that learned potentials proposed, and r²SCAN+rVV10, optB88-vdW and RPBE are single points on those structures. optB88-vdW is close kin to rev-vdW-DF2, so their agreement shows little, and RPBE has no dispersion, so it binds large fragments too weakly. A star marks what is adsorbed. Each fragment is alone in its cell on a clean face, where a film that grows is crowded and rough. Energies are electronic, with no zero-point energy unless they say so. The slab is W64, with its lowest 32 atoms held, in a cell of 1.14 nm² by 27.5 Å, with a dipole correction. Its k-mesh is 3×3 for structures and 3×3 for energies, which are extrapolated from a Gaussian smearing of 0.2 eV. Each energy had a search for lower electronic states. rev-vdW-DF2's also tested for a magnet, and the other methods have spin only where it found one. Free molecules and solids were relaxed in rev-vdW-DF2 too, in cells and meshes of their own, and each method has one cutoff for them and the slab. Atoms count as bonded within 1.22 times the sum of their covalent radii plus 0.1 Å, and hollows of different stacking aren't told apart. Wavenumbers are with the slab held still, so by the reduced mass the stretch of a bond to one of its atoms is too low, by up to about half where that atom is much the lighter.", "search": "The learned potential PET-MAD relaxed 112 starts, which were made by bringing the free molecule down onto the face, so a form that lies behind a barrier isn't among them. It then tried 96 changes to the lowest. Another learned potential relaxed 144 more starts. DFT relaxed 5 of the proposed structures.", "known_errors": ["Against 9 binding energies of H, O and small molecules on Ru, Rh and Ir, derived from measurements, the mean absolute error was 0.33 eV (29% of the mean size) in rev-vdW-DF2, 0.49 (43%) in r²SCAN+rVV10, 0.33 (29%) in optB88-vdW and 0.29 (25%) in RPBE. In rev-vdW-DF2, all of them were too strong. RPBE's error is mostly that of NH₃ and two alkanes, which it binds too weakly or not at all. In rev-vdW-DF2, 7 differences between them of over 0.2 eV (0.61 on average) were 25% off, and 100% had the right sign. So rev-vdW-DF2 missed our pass mark (0.2 eV and 25%, with differences under 50% off and 85% right in sign). Trends between faces are barely tested. No measured case had a halogen, a precursor or a large ligand, or was on Mo or a compound.", "A random 75 early fragments were searched again, about three times as hard and from another seed. In rev-vdW-DF2 that found a state over 0.1 eV lower (3% of a mean formation energy) in 6 of them, by at most 0.8 eV. The larger ones among them had had about 50 to 65 starts on PET-MAD, where later ones have 112."], "adsorption_energy_eV": {"reaction": "SiBr(CH3)3(g) → SiBr(CH3)3*", "rev-vdW-DF2": -0.77, "r²SCAN+rVV10": -0.89, "optB88-vdW": -0.84, "RPBE": 0.1, "range": "0.99 eV, 152% of their mean size (0.12 eV without RPBE)", "signs": "differ, but only by RPBE's"}, "formation_energy_eV": {"reaction": "3 CH4(g) + SiH4(g) + HBr(g) → SiBr(CH3)3* + 4 H2(g)", "rev-vdW-DF2": -1.08, "r²SCAN+rVV10": -1.21, "optB88-vdW": -1.19, "RPBE": 0.2, "range": "1.41 eV, 153% of their mean size (0.13 eV without RPBE)", "signs": "differ, but only by RPBE's"}, "desorption": {"about": "Whole, by detailed balance with an ideal gas, assuming that every collision sticks with no barrier, on 15 sites a nm². It may react sooner. The adsorbate's atoms vibrate harmonically on a rigid slab, with imaginary modes and those under 50 cm⁻¹ raised to that, which understates the entropy of what is loosely bound.", "°C": [200, 300, 400], "rev-vdW-DF2_zero_point_change_on_adsorbing_eV": -0.0, "free_energy_of_adsorption_at_10_Pa_eV": {"rev-vdW-DF2": [0.43, 0.67, 0.9], "r²SCAN+rVV10": [0.31, 0.55, 0.78], "optB88-vdW": [0.36, 0.6, 0.83]}, "log10_rate_constant_per_s": {"rev-vdW-DF2": [8.4, 9.6, 10.5], "r²SCAN+rVV10": [7.1, 8.6, 9.6], "optB88-vdW": [7.6, 9.0, 10.0], "range": [1.3, 1.0, 0.9]}, "unbound_at_this_structure_or_too_weakly_bound_for_a_rate_in": ["RPBE"]}, "in_rev-vdW-DF2": {"bonded": "Br to 1 W", "bonds_to_the_slab_Å": {"Br14–W(s)": [2.77]}, "own_bonds_Å": {"C1–Si5": 1.86, "Si5–C6": 1.87, "Si5–C10": 1.86, "Si5–Br14": 2.35}, "bader_charge_e": -0.0, "bader_charges_e": {"C1": -0.76, "Si5": 2.69, "C6": -0.72, "C10": -0.76, "Br14": -0.65}, "work_function_eV": {"clean": 5.02, "with_it": 3.83}, "d_band_centre_of_the_bonded_atoms_when_clean_eV": 0.0, "largest_move_of_a_slab_atom_Å": 0.08, "wavenumbers_cm-1": "5 23 29 46 63 83 131 147 156 161 168 184 213 214 312 605 671 677 682 746 747 821 843 848 1237 1241 1248 1380 1384 1393 1395 1405 1414 2905 2909 2942 2975 2978 3014 3016 3019 3034", "poses_and_their_eV_above_it_on_the_structures_mesh": [["Br to 1 W", 0.0], ["Br to 2 W", 0.03]], "structure_Å": "C1 0.00 0.00 3.86; H2 -0.68 -0.51 4.57; H3 -0.30 -0.30 2.85; H4 -0.15 1.08 3.96; Si5 1.76 -0.48 4.23; C6 2.32 0.08 5.92; H7 2.16 1.16 6.06; H8 3.39 -0.13 6.08; H9 1.75 -0.45 6.70; C10 2.14 -2.27 3.91; H11 3.20 -2.50 4.09; H12 1.53 -2.91 4.57; H13 1.91 -2.56 2.87; Br14 3.13 0.79 2.82; W(s) 2.87 0.46 0.08"}, "run_times": ["a search for a fragment's poses with the learned potential PET-MAD (78 atoms): 536 s on 16 vCPUs (AMD EPYC).", "relaxations with a learned potential, and not DFT (78 atoms): 7 s on one shared H100.", "rev-vdW-DF2 relaxation of a slab, 6 runs (64 to 78 atoms): 78 to 1,320 s each on 16 vCPUs (AMD EPYC, Intel Xeon).", "rev-vdW-DF2 single point on a slab, with a search for lower electronic states, 3 runs (64 to 78 atoms): 57 to 370 s each on 16 vCPUs (AMD EPYC, Intel Xeon).", "r²SCAN+rVV10 single point on a slab, with a search for lower electronic states, 2 runs (64 to 78 atoms): 232 to 542 s each on 16 vCPUs (Intel Xeon).", "optB88-vdW single point on a slab, with a search for lower electronic states, 2 runs (64 to 78 atoms): 48 to 117 s each on 16 vCPUs (AMD EPYC, Intel Xeon).", "RPBE single point on a slab, with a search for lower electronic states, 2 runs (64 to 78 atoms): 58 to 59 s each on 16 vCPUs (AMD EPYC, Intel Xeon).", "rev-vdW-DF2 force constants of an adsorbate by finite differences in the DFT code, 3 runs (78 atoms): 1,066 to 3,913 s each on 16 vCPUs (AMD EPYC, Intel Xeon)."]}